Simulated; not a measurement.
{"formula": "CeRuIn5", "space_group": "P4/mmm", "property": "Mössbauer parameters", "of": {"nucleus": "99Ru"}, "method": {"name": "r²SCAN", "program": "dft", "known_error": "In our tests its isomer shifts missed 11 measured ones by 0.06 mm/s on average, of a range of 1.9."}, "notes": ["The parameters are for atoms at rest. Velocities are for the γ ray of 89.4 keV. The coupling is eQVzz, for the excited level's tabulated quadrupole moment Q of +231 mb (Stone, IAEA, INDC(NDS)-0833, 2021).", "The hyperfine field rests on the calculated magnetic order, leaves out its orbital and dipolar parts, which can be as large, and isn't given as a value. In our tests on two oxides, with parallel spins, it was 0.9 and 2.9 times the measured one.", "The isomer shift is against Ru metal, from the density at the nucleus by a straight line that is fitted to the measured shifts of 11 sites. Four of those are complex ions, which we calculated in salts of our own choice. We haven't compared this nucleus's calculated couplings with measured ones.", "Spin–orbit coupling is left out, which can move the gradients at and beside Ce and In. In our tests it moved some heavy elements' by next to nothing, and Bi's in Bi₂Se₃ by over half.", "The gradients are those of the magnetic state, whose order, uneven filling of the orbitals or slight distortion can give a site a gradient or an asymmetry that the structure's symmetry forbids.", "The remaining notes are on the crystal's structure and ground state.", "r²SCAN leaves the 4f electron of trivalent Ce at the Fermi level, which can make an insulator a metal. A partly filled 4f shell has several states in r²SCAN, and a calculation can end in one that is up to 0.1 eV per atom above the lowest.", "r²SCAN can give a metal moments that are too large, or that the real one lacks, and can choose the wrong order."], "structure": {"cell": {"a": 4.674, "c": 7.585}, "sites": [["Ce", "1a", 0, 0, 0], ["Ru", "1b", 0, 0, 0.5], ["In", "1c", 0.5, 0.5, 0], ["In", "4i", 0, 0.5, 0.3068]], "relaxed_in": "r²SCAN", "starting_structure": "a calculated one, made by putting other elements into a structure from the Materials Project or the Crystallography Open Database and relaxing it with the learned potential PET-OMat"}, "values": {"sites": {"Ru": {"isomer_shift_mm_per_s": -0.58, "quadrupole_coupling_mm_per_s": null, "contact_hyperfine_field_T": null}}}, "ground_state": {"method": "r²SCAN", "program": "dft", "energy_above_hull_meV_per_atom": 2, "magnetic_order": "antiferromagnetic"}, "notes_on_the_results": {"notes": ["At Ru the calculation gives a quadrupole coupling eQVzz of 0.00 mm/s, from Vzz = +0.030 along c and η = 0 (a coarser mesh of k-points changes it by 0.01 mm/s), with Vzz in 10²¹ V/m². The mesh changes the quadrupole coupling by more than its size, so it isn't given as a value.", "At Ru the calculation gives a contact hyperfine field of size 1.2 T.", "By Löwdin's projections, Ru's d orbitals hold 7.64 electrons, and dxy + dx²−y² − (dxz + dyz)/2 − dz² is +0.05, with z along the axis of Vzz. These counts move charge from anions to cations, so they compare only between sites with like neighbours, and to about 0.03 electron. A positive imbalance makes Vzz more positive, but uneven p orbitals, which aren't counted, often outweigh it."]}, "run_times": {"this_property": ["r²SCAN single point with electric field gradients, 2 runs (14 atoms, spin-polarised): 22 s (256 k-points) and 1.9 min (588 k-points) on 16 vCPUs.", "r²SCAN single point (14 atoms, 256 k-points, spin-polarised): 52 s on 16 vCPUs (Intel Xeon).", "Together these used 49 vCPU-minutes."]}}